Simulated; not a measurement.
{"formula": "Mg2PtIrO8", "space_group": "Cmmm", "property": "band gap", "method": {"name": "HSE06, without phonons or spin–orbit coupling", "program": "dft", "known_error": "We have no test on such magnets, and in our tests on 44 magnetic insulators of 3d metals HSE06 missed the measured gap by 0.7 eV on average."}, "notes": ["Whether the gap is direct is judged in the zone of the magnetic cell, which is twice as large as the crystal's primitive cell and folds its bands.", "HSE06 with spin–orbit coupling isn't set up here for magnets.", "Spin–orbit coupling, which is left out, may change this gap.", "The remaining notes are on the crystal's structure and ground state.", "Without a U, r²SCAN can turn an insulating oxide or halide with moments into a metal.", "r²SCAN can give a metal moments that are too large, or that the real one lacks, and can choose the wrong order."], "caution": "Some of these results are doubtful; see the notes after them.", "structure": {"cell": {"a": 6.42, "b": 6.58, "c": 6.187}, "sites": [["Mg", "4k", 0, 0, 0.2472], ["Pt", "2b", 0.5, 0, 0], ["Ir", "2c", 0.5, 0, 0.5], ["O", "4g", 0.2047, 0, 0], ["O", "4h", 0.2154, 0, 0.5], ["O", "8n", 0, 0.3136, 0.2547]], "relaxed_in": "r²SCAN", "starting_structure": "a calculated one from the Alexandria database"}, "values": {"band_gap_eV": 0.07, "gap_type": "indirect", "least_direct_gap_eV": 0.35, "band_gap_with_spin_orbit_eV": null, "sizes_of_the_largest_moments_within_atomic_spheres_μB": {"O": 0.33, "Pt": 0.16}}, "ground_state": {"method": "r²SCAN", "program": "dft", "energy_above_hull_meV_per_atom": 93, "band_gap_eV": 0.0, "band_gap_with_spin_orbit_eV": 0.0, "magnetic_order": "antiferromagnetic", "kind_of_order_is_decided_in_this_method": false}, "notes_on_the_results": {"notes": ["HSE06 can hold up moments and open a false gap in a compound of a 4d or 5d metal that is really a metal, as many ruthenates and molybdates are.", "The remaining notes are on the crystal's structure and ground state.", "The magnetic order is undecided, since the lowest states are too close to rank with confidence."]}, "run_times": {"this_property": ["HSE06 single point with band energies, 2 runs (24 atoms, 72 k-points, spin-polarised): 3.0 min (bands at 8 k-points) and 3.0 min (bands at 5 k-points) on 16 vCPUs (AMD EPYC).", "PBEsol+U single point, 6 runs (24 atoms, 18 k-points, spin-polarised): 9 to 15 s each on 4 vCPUs (AMD EPYC), summing to 72 s.", "PBEsol+U search for the lowest filling of the orbitals (24 atoms, 18 k-points, spin-polarised, light settings): 80 s on 4 vCPUs (AMD EPYC).", "HSE06 single point with band energies (24 atoms, 72 k-points, bands at 8 k-points, spin-polarised): 9.3 min on 32 vCPUs (AMD EPYC).", "Together these used 6.7 vCPU-hours."]}}